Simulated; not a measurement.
{"material": "amorphous SiO₂/largely crystalline HfO₂ with an oxide layer of 75% Sr and 25% Ti", "family": "dipole layers between amorphous silica and largely crystalline hafnia", "design": {"dopant": "Ti", "codopant": "Sr", "share": 75}, "added_cations_1e14_per_cm2": {"Sr": 5.44, "Ti": 1.81}, "method": "Learned potentials made this structure. NEP89 quenched the two films, and PET-MAD relaxed them, and then, with every mass set to 25 u, melted the middle of the stack at 5000 K, held it at 3200 K for 4.5 ps, cooled it to 1400 K in 9 ps and then to 100 K, and relaxed it. r²SCAN at 500 eV (PAW, Γ point, dipole correction) then relaxed it for up to 12 steps, towards 0.12 eV/Å. Atoms tagged 0 stayed where the potentials put them, and those tagged 2 moved as one body. The undoped stacks' and crystalline oxides' values were calculated beforehand in the DFT code, with the same PAW files. A threshold shift is the vacuum step of a blank, which is the same stack with a layer of HfO₂, less this stack's.", "check_against_measurements": "This method missed its check: for six elements, differences between mean shifts were 0.32 V off, where 0.25 was allowed and predicting no change gives 0.44. That supports a large change's direction, and not its size. The other quantities are unchecked. Measured with Sr alone, in other stacks: the most negative of five caps of unknown dose (Kirsch et al., Applied Physics Letters, 2008), whose shifts were 0.25 to 0.6 V in size (Sivasubramani et al., VLSI Symposium 2007). Measured with Ti alone, in other stacks: about +0.25 V for 1 nm of its oxide (Maeng et al., Applied Physics Letters 96, 082905, 2010).", "limits": "There is no silicon channel, gate metal or fixed charge, and the layer was put at the interface by hand. The potentials have no explicit long-range electrostatics. PET-MAD's energies favour large dipoles more than r²SCAN's do, so it probably exaggerates differences between layers. The slab's free faces can set its gap. The melt's height is fixed by an assumed volume for each oxide, which the added thickness mostly repeats.", "note": "This is one small glass. Its step scatters from glass to glass by 0.6 to 1.2 V, depending on the layer, so only the mean of many is a prediction. A state's shares are as the DFT code divides it among the atoms, and another division would give other shares.", "zero_of_the_shifts": "The blank only adds HfO₂ to HfO₂, which should shift nothing, yet its vacuum step lies 0.26 ± 0.05 V from that of the stack with no layer, for an unknown cause. So the zero of these shifts is unsure by about that much, and those from the blank were mostly more negative than the measured ones.", "threshold_shift_of_all_cells_V": {"mean": -0.927, "standard_error": 0.08, "cells": 128, "mean_from_the_stack_with_no_layer": -0.662}, "r2SCAN": {"vacuum_step_hafnia_less_silica_eV": -0.429, "slab_gap_eV": 3.396, "highest_filled_state_shares": {"O": 0.94, "Si": 0.0, "Hf": 0.05, "Sr": 0.01, "Ti": 0.01}, "lowest_empty_state_shares": {"O": 0.2, "Si": 0.01, "Hf": 0.01, "Sr": 0.01, "Ti": 0.78}, "threshold_shift_V": -1.194, "largest_force_left_eV_per_angstrom": 0.111, "dopants": {"Sr": {"effective_coordination_number": 5.13, "oxygen_bond_angstrom": 2.524, "share_of_its_oxygens_on_Si": 0.46, "share_of_its_oxygens_on_Hf": 0.54}, "Ti": {"effective_coordination_number": 4.83, "oxygen_bond_angstrom": 1.916, "share_of_its_oxygens_on_Si": 0.33, "share_of_its_oxygens_on_Hf": 0.56}}, "Si_O_Si_bridges": 44, "oxygens_on_one_Si": 8, "O_O_bonds": 0}, "structure_from_the_learned_potentials": {"cell_angstrom": [10.5, 10.5, 29.0], "elements": "O Si O Si O O O Si Si Si Si O O O O O O O Si O O O O O O O O Si Si O O O Si Si Si Si O O O O O Si O Si Si O O Si O O O Si Si Si O O Si O O O O O O O O O O Si Si O O Si O O O O Hf O Hf O Hf O O O O O O O Hf O O O O Hf O Hf Hf Hf Hf Hf O O O O O O O O Hf Hf O O O O O O O O Hf Hf O O Hf O Hf O O Hf O Hf O Hf O O Hf O Hf O Hf Hf O Hf O O Sr Sr Sr O O O Sr O Ti Ti Sr O O O O O O Sr", "tags": "111000110111011110001100110111010010110011110001111000000001000001000001122112111111121221121221221122221211112111222112122222222112112122121122111111111111111111", "positions_angstrom": [[8.196, 4.365, 11.818], [2.066, 8.604, 14.493], [6.631, 2.12, 10.298], [8.991, 2.382, 6.408], [5.299, 9.043, 7.307], [9.316, 6.219, 5.322], [4.553, 1.408, 12.114], [9.235, 10.091, 10.748], [4.609, 7.704, 7.89], [1.864, 3.448, 11.105], [6.095, 2.03, 11.882], [2.053, 10.244, 10.54], [9.418, 9.768, 7.67], [2.01, 1.199, 12.848], [6.908, 5.511, 9.554], [6.968, 5.088, 14.033], [4.335, 5.11, 9.66], [3.86, 3.095, 8.196], [1.38, 1.75, 6.767], [6.755, 5.609, 5.315], [10.294, 0.111, 11.887], [4.973, 7.557, 9.53], [10.026, 8.776, 5.321], [5.055, 3.831, 6.056], [5.792, 3.571, 12.28], [8.868, 0.863, 9.82], [8.08, 2.36, 7.762], [5.521, 6.082, 10.111], [9.731, 4.829, 11.527], [9.174, 6.577, 15.411], [10.437, 7.407, 7.52], [6.997, 1.14, 12.846], [5.292, 5.45, 5.988], [2.692, 6.386, 6.339], [2.613, 0.877, 9.496], [8.342, 5.941, 8.948], [5.875, 6.08, 11.749], [9.527, 5.558, 10.022], [0.071, 2.704, 6.681], [8.96, 0.892, 5.704], [1.965, 4.458, 9.834], [3.349, 2.133, 13.073], [2.781, 3.602, 12.462], [1.408, 10.466, 12.034], [9.948, 10.167, 6.172], [8.339, 5.241, 7.507], [8.464, 3.611, 5.489], [7.565, 1.491, 9.097], [8.067, 9.279, 11.436], [10.232, 5.734, 12.766], [3.711, 2.111, 14.611], [4.161, 2.634, 6.674], [5.199, 0.071, 7.822], [8.218, 5.172, 5.888], [0.951, 0.298, 6.169], [2.693, 2.35, 6.002], [10.4, 7.28, 5.889], [2.547, 5.174, 7.432], [3.906, 0.121, 8.801], [10.147, 8.943, 9.932], [8.208, 7.57, 8.789], [5.4, 6.366, 7.355], [3.919, 6.022, 5.305], [6.625, 0.3, 8.53], [1.715, 1.569, 8.331], [2.623, 2.149, 10.483], [4.995, 1.237, 6.696], [9.597, 8.398, 8.52], [3.162, 4.442, 8.76], [3.12, 7.67, 7.233], [1.366, 6.71, 5.488], [6.79, 4.813, 12.47], [8.131, 6.293, 19.751], [1.793, 9.757, 23.691], [1.794, 6.259, 23.695], [8.022, 4.638, 17.812], [4.16, 4.427, 19.607], [1.791, 2.756, 23.691], [6.602, 9.859, 18.318], [0.165, 6.419, 20.036], [3.99, 1.191, 19.493], [2.944, 5.954, 19.156], [0.037, 2.693, 20.063], [5.356, 6.258, 20.06], [2.378, 8.279, 18.551], [4.198, 4.509, 21.682], [6.732, 6.269, 16.291], [9.447, 4.514, 21.68], [2.944, 8.008, 23.267], [5.042, 9.776, 19.902], [0.14, 9.764, 19.908], [9.451, 8.007, 21.682], [7.048, 3.093, 16.077], [2.94, 1.007, 23.264], [6.719, 1.01, 21.878], [7.708, 8.221, 15.714], [0.358, 9.757, 22.162], [5.608, 6.258, 22.166], [4.026, 7.849, 19.54], [9.223, 8.082, 19.551], [9.444, 1.013, 21.679], [1.473, 4.509, 21.877], [9.484, 9.761, 23.63], [9.482, 2.761, 23.631], [5.437, 4.52, 18.09], [9.486, 6.259, 23.637], [7.806, 8.117, 17.938], [10.437, 7.974, 17.869], [1.107, 9.73, 17.792], [9.313, 4.49, 19.578], [6.723, 4.51, 21.876], [10.446, 0.876, 17.781], [8.082, 2.834, 19.638], [5.297, 7.937, 18.065], [4.194, 1.008, 21.681], [7.045, 6.258, 23.694], [4.235, 9.76, 23.639], [7.828, 1.018, 17.949], [6.749, 2.803, 18.122], [8.19, 1.009, 23.263], [2.71, 0.44, 18.137], [4.235, 6.256, 23.635], [8.194, 8.008, 23.265], [1.478, 8.008, 21.875], [2.94, 4.506, 23.265], [7.042, 2.761, 23.692], [6.725, 8.007, 21.877], [5.604, 2.76, 22.165], [7.044, 9.757, 23.692], [9.314, 1.058, 19.492], [1.71, 9.545, 15.809], [5.606, 9.758, 22.166], [9.052, 9.411, 14.998], [8.04, 9.802, 19.811], [0.355, 2.759, 22.162], [2.953, 2.925, 19.18], [8.192, 4.509, 23.265], [1.469, 1.008, 21.875], [1.201, 6.379, 18.188], [0.357, 6.26, 22.166], [5.407, 2.723, 20.04], [6.674, 6.279, 18.324], [4.2, 8.014, 21.684], [4.232, 2.758, 23.634], [4.943, 6.431, 14.677], [1.355, 2.8, 17.372], [8.156, 1.114, 15.075], [1.177, 7.264, 14.432], [1.402, 5.543, 16.284], [3.677, 8.507, 14.448], [5.916, 9.362, 12.343], [6.501, 9.808, 16.278], [0.144, 5.708, 14.923], [7.907, 4.697, 15.748], [9.621, 8.135, 13.052], [6.701, 7.993, 14.052], [9.584, 4.068, 15.241], [1.578, 9.188, 12.999], [5.31, 1.167, 17.982], [0.262, 3.544, 11.41], [0.222, 4.624, 18.254], [4.129, 0.14, 15.928]]}, "structure_after_r2SCAN": {"cell_angstrom": [10.5, 10.5, 29.0], "elements": "O Si O Si O O O Si Si Si Si O O O O O O O Si O O O O O O O O Si Si O O O Si Si Si Si O O O O O Si O Si Si O O Si O O O Si Si Si O O Si O O O O O O O O O O Si Si O O Si O O O O Hf O Hf O Hf O O O O O O O Hf O O O O Hf O Hf Hf Hf Hf Hf O O O O O O O O Hf Hf O O O O O O O O Hf Hf O O Hf O Hf O O Hf O Hf O Hf O O Hf O Hf O Hf Hf O Hf O O Sr Sr Sr O O O Sr O Ti Ti Sr O O O O O O Sr", "tags": "111000110111011110001100110111010010110011110001111000000001000001000001122112111111121221121221221122221211112111222112122222222112112122121122111111111111111111", "positions_angstrom": [[8.188, 4.255, 11.606], [2.18, 8.528, 14.153], [6.537, 2.122, 10.253], [8.991, 2.382, 6.408], [5.299, 9.043, 7.307], [9.316, 6.219, 5.322], [4.493, 1.448, 12.209], [9.19, 10.136, 10.707], [4.609, 7.704, 7.89], [1.846, 3.417, 11.044], [6.032, 2.037, 11.856], [1.977, 10.299, 10.45], [9.418, 9.768, 7.67], [1.936, 1.203, 12.798], [6.896, 5.513, 9.511], [7.13, 5.1, 13.818], [4.326, 5.114, 9.648], [3.86, 3.095, 8.196], [1.38, 1.75, 6.767], [6.755, 5.609, 5.315], [10.232, 0.171, 11.844], [4.958, 7.562, 9.514], [10.026, 8.776, 5.321], [5.055, 3.831, 6.056], [5.756, 3.589, 12.215], [8.854, 0.922, 9.792], [8.08, 2.36, 7.762], [5.512, 6.09, 10.073], [9.736, 4.695, 11.378], [9.344, 6.534, 15.127], [10.437, 7.407, 7.52], [6.982, 1.136, 12.746], [5.292, 5.45, 5.988], [2.692, 6.386, 6.339], [2.631, 0.902, 9.472], [8.342, 5.941, 8.948], [5.884, 6.064, 11.682], [9.564, 5.525, 9.935], [0.071, 2.704, 6.681], [8.96, 0.892, 5.704], [1.95, 4.464, 9.812], [3.239, 2.174, 13.081], [2.681, 3.623, 12.438], [1.34, 10.498, 11.94], [9.948, 10.167, 6.172], [8.339, 5.241, 7.507], [8.464, 3.611, 5.489], [7.531, 1.515, 9.09], [8.015, 9.296, 11.322], [10.295, 5.602, 12.569], [3.465, 2.207, 14.646], [4.161, 2.634, 6.674], [5.199, 0.071, 7.822], [8.218, 5.172, 5.888], [0.951, 0.298, 6.169], [2.693, 2.35, 6.002], [10.4, 7.28, 5.889], [2.547, 5.174, 7.432], [3.906, 0.121, 8.801], [10.135, 8.961, 9.928], [8.208, 7.57, 8.789], [5.4, 6.366, 7.355], [3.919, 6.022, 5.305], [6.625, 0.3, 8.53], [1.715, 1.569, 8.331], [2.717, 2.177, 10.45], [4.995, 1.237, 6.696], [9.597, 8.398, 8.52], [3.162, 4.442, 8.76], [3.12, 7.67, 7.233], [1.366, 6.71, 5.488], [6.826, 4.781, 12.307], [8.192, 6.335, 19.369], [1.831, 9.817, 23.254], [1.832, 6.319, 23.258], [8.078, 4.661, 17.471], [4.19, 4.468, 19.164], [1.829, 2.816, 23.254], [6.672, 9.911, 17.939], [0.224, 6.46, 19.607], [4.03, 1.242, 19.066], [3.0, 6.008, 18.743], [0.093, 2.74, 19.635], [5.397, 6.312, 19.63], [2.41, 8.306, 18.147], [4.236, 4.569, 21.244], [6.88, 6.285, 15.963], [9.486, 4.574, 21.243], [2.982, 8.067, 22.83], [5.11, 9.817, 19.476], [0.205, 9.829, 19.455], [9.489, 8.066, 21.245], [7.167, 3.11, 15.723], [2.978, 1.067, 22.827], [6.757, 1.069, 21.441], [7.831, 8.212, 15.414], [0.396, 9.817, 21.725], [5.647, 6.318, 21.729], [4.072, 7.899, 19.101], [9.282, 8.116, 19.138], [9.482, 1.073, 21.242], [1.511, 4.569, 21.44], [9.522, 9.821, 23.193], [9.52, 2.821, 23.194], [5.481, 4.566, 17.655], [9.524, 6.318, 23.2], [7.841, 8.152, 17.594], [10.476, 8.003, 17.449], [1.144, 9.764, 17.403], [9.39, 4.515, 19.158], [6.761, 4.57, 21.438], [10.511, 0.938, 17.297], [8.132, 2.857, 19.241], [5.318, 7.969, 17.603], [4.232, 1.068, 21.244], [7.083, 6.318, 23.257], [4.273, 9.82, 23.202], [7.893, 1.059, 17.531], [6.784, 2.838, 17.745], [8.228, 1.069, 22.826], [2.773, 0.432, 17.745], [4.273, 6.316, 23.198], [8.232, 8.068, 22.828], [1.516, 8.068, 21.438], [2.978, 4.566, 22.828], [7.08, 2.82, 23.255], [6.763, 8.067, 21.44], [5.643, 2.82, 21.728], [7.082, 9.817, 23.255], [9.394, 1.119, 19.047], [1.838, 9.458, 15.46], [5.644, 9.817, 21.729], [9.208, 9.353, 14.69], [8.112, 9.865, 19.402], [0.393, 2.819, 21.725], [3.022, 2.965, 18.67], [8.23, 4.569, 22.828], [1.507, 1.068, 21.438], [1.261, 6.41, 17.786], [0.395, 6.32, 21.728], [5.449, 2.781, 19.606], [6.73, 6.315, 17.967], [4.238, 8.074, 21.247], [4.27, 2.818, 23.197], [5.04, 6.422, 14.45], [1.489, 2.884, 16.749], [8.382, 1.089, 14.883], [1.371, 7.144, 14.064], [1.598, 5.491, 15.938], [3.799, 8.516, 14.02], [5.881, 9.365, 12.3], [6.616, 9.819, 15.885], [0.289, 5.626, 14.624], [8.071, 4.692, 15.478], [9.675, 8.012, 12.783], [6.845, 7.907, 13.765], [9.764, 4.006, 14.985], [1.571, 9.144, 12.737], [5.372, 1.196, 17.575], [0.226, 3.386, 11.248], [0.288, 4.65, 17.828], [4.19, 0.078, 15.638]]}, "run_times": ["melt and quench of 2 cells with the learned potential PET-MAD, 64 runs (162 atoms): 2,042 to 5,028 s each on 4 vCPUs (AMD EPYC, Intel Xeon).", "r²SCAN relaxation, 128 runs (162 atoms): 118 to 1,230 s each on 16 vCPUs (AMD EPYC, Intel Xeon).", "HSE06 single point, 4 runs (162 atoms): 370 to 527 s each on 16 vCPUs (AMD EPYC)."]}